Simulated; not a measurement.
{"formula": "CuInSe2", "space_group": "I-42d", "property": "orbital make-up of the electronic states", "method": {"name": "r²SCAN, with Löwdin's projections of the states", "program": "our DFT code", "known_error": "In our tests on 61 crystals, our DFT code and VASP agreed within 0.05 eV on a centre and 1 point on a share nine times in ten, but another choice of orbitals often changes a share by 10 to 60% of itself, and typically moves a centre by 0.1 eV, or by 0.3 for an early metal's d and 0.7 for a metal's p."}, "notes": ["Our DFT code projects the states on free atoms' orbitals, made orthogonal by Löwdin's method, and our own script averages over energy, so counts and shares are approximate.", "A shell's centre is the mean energy of the middle 80% of its filled states, over all its element's atoms, and its marks are the means around their 10% and 90% points. Its count includes its share of the bonds, so a formally empty shell has one too.", "Energies are from the Fermi level, and states are counted down to −12 eV, or −17 for In 5s, In 5p and Se 4p. A shell may have gaps between its marks, so its centre is a mean and needn't be a level. Weight in a distant band can pull a mark far out, and the centre too.", "Densities of states are of both spins, and are converged to about 5%, except beside narrow peaks and in dips. Those at the Fermi level are averaged over about 0.1 eV, so beside a steep edge they take in its tail.", "The rest of the states lies in shells that aren't named, such as most elements' outer s, or in no orbital, as between the atoms. Most metals' empty p shells aren't projected on, so their neighbours' counts and shares take in part of that weight.", "These states are calculated without spin–orbit coupling, which would split In 5p and Se 4p.", "The remaining notes are on the crystal's structure and ground state.", "r²SCAN puts Cu's and Ag's filled d levels too high, so such a compound's gap is typically 0.6 to 1.1 eV too narrow, and can close."], "values": {"filled_shells": {"Cu 3d": {"electrons_per_atom": 9.8, "centre_eV": -1.83, "lower_mark_eV": -3.6, "upper_mark_eV": -0.8}, "In 5s": {"electrons_per_atom": 1.1, "centre_eV": -6.63, "lower_mark_eV": -12.4, "upper_mark_eV": -2.9}, "In 5p": {"electrons_per_atom": 1.5, "centre_eV": null, "lower_mark_eV": null, "upper_mark_eV": -1.8}, "Se 4p": {"electrons_per_atom": 4.7, "centre_eV": -3.72, "lower_mark_eV": -6.0, "upper_mark_eV": -1.0}}, "states_at_the_fermi_level_per_eV_per_atom": 0.002, "mean_states_per_eV_per_atom_in_ranges_from_the_fermi_level": {"−1.5 to 0 eV": 0.88, "−0.3 to 0 eV": 0.17, "0 to 0.3 eV": 0.001, "0 to 1.5 eV": 0.072}, "shares_at_the_fermi_level_percent": {"Se 4p": 51, "Cu 3d": 45, "In 5p": 1, "the rest": 3}, "states_at_the_fermi_level_per_eV_per_atom_of_its_element": {"Cu 3d": 0.004, "In 5s": 0.0, "In 5p": 0.0, "Se 4p": 0.002}}, "structure": {"cell": {"a": 5.803, "c": 11.672}, "sites": [["Cu", "4a", 0, 0, 0], ["In", "4b", 0, 0, 0.5], ["Se", "8d", 0.2203, 0.25, 0.125]], "relaxed_in": "r²SCAN", "starting_structure": "a measured one from the Crystallography Open Database"}, "ground_state": {"method": "r²SCAN", "program": "our DFT code", "energy_above_hull_meV_per_atom": 0, "magnetic_order": "none"}, "notes_on_the_results": {"notes": ["Part of In 5p lies far down, among the s bands, which pull its lower mark down to −13.8 eV, and can pull its centre too, which comes out at −6.02 eV, so neither is given as a value.", "Within 1.5 eV of the Fermi level the density of states, per eV and atom and averaged over about 0.1 eV, is highest (1.81) at −1.40 eV. It stays above half of that from −2.03 to −0.88 eV. Unaveraged, it is under 0.002, as in a gap or a very light band, from about −0.03 to +0.38 eV."]}, "run_times": {"this_property": ["Our DFT code, r²SCAN single point with density of states (8 atoms, 7×7×7 k-mesh, 13×13×13 k-mesh for the density of states): 64 s on 16 vCPUs (Intel Xeon)."]}}